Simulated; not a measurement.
{"property": "capture of carriers at a defect's level", "host": "silicon", "formula": "Si", "space_group": "Fd-3m", "defect": "Nb on a site of Si", "symbol": "Nb_Si", "level": "(0/-1)", "series": ["Capture at the levels of Nb_Si in silicon", "Capture at the (0/-1) level of Nb_Si in silicon, alone and with a neighbouring defect", "Capture at the (0/-1) level of defects on a site of Si in silicon", "Capture at the (0/-1) level of Nb on a group-IV site, in several hosts"], "method": "Every value is calculated by DFT, and not measured, in our plane-wave PAW DFT code. Each is under its method's name: the screened hybrid HSE06; DD-r²SCAN, which is r²SCAN with a share of 1/ε∞ = 0.089 of unscreened exact exchange; the middle-range hybrid HISS; or plain r²SCAN, whose gap is too narrow. The cell has 216 sites, on r²SCAN's lattice, with a shifted 2×2×2 k-mesh and smooth cutoffs centred on 300 eV (HSE06 and HISS) and 330 eV (DD-r²SCAN and r²SCAN). Each charge's start came from a search of many sites, shapes and spins in r²SCAN and HSE06. HSE06 relaxed those starts. To find two states that a downhill path joins, one charge's structure is then given the other charge and relaxed. Each method relaxed both states at those spins, and followed each along the line through the minima, with closed shells kept unpolarised. Lower electronic states were searched for at both minima's structures, and not at the other points. The points take a looser SCF tolerance than the default, which moved a test's energy by under 0.2 meV. Where the carrier leaves its orbital on the defect, the difference of the two curves is extended as a straight line. Levels have Kumagai and Oba's correction (Phys. Rev. B 89, 195205), and count from that method's own band edges. Cross-sections follow Alkauskas, Yan and Van de Walle (Phys. Rev. B 90, 075202), on each method's anharmonic curves. All take HSE06's electron–phonon coupling with the bands within 26 meV of the edge, uncorrected for the cell's charge, and a point charge's Sommerfeld factor at HSE06's harmonic mean mass. That analysis is by our own code. There is no spin–orbit coupling, dispersion term, vibrational entropy or narrowing of the gap by vibrations.", "lab_check": {"result": "This kind missed most of the marks that were set before it was compared with measurements. Only its levels passed. The figures are HSE06's, mostly for Si, Ge and GaN, and no gate oxide or silicon nitride was checked.", "levels": "Passed in HSE06 and DD-r²SCAN, and missed in the other two. 55 of 57 were found, and missed by 0.13 eV on average (10% of the gap), and by up to 0.67. DD-r²SCAN's missed by 0.13, HISS's by 0.18 and r²SCAN's by 0.28. Differences within a host missed by 0.14 eV, which is 90% of their mean size, though those over 0.2 eV had the right sign in 93% of pairs. The only three in oxides (Ga₂O₃ and ZnO) were all about 0.4 eV too shallow (34 to 71% of their depth). HSE06's gaps of GaN and AlN are 8% too narrow, and the other hybrids' 5 to 16% too wide. Oxides' gaps may be further off.", "relaxation_energies": "Missed. 20 were too large by 0.17 eV on average (53% of the measured mean), as an offset and not a factor, and the other hybrids' were larger still. In GaN about 0.07 eV of that comes from how the measured ones are defined. Changes within a host were good to 28%, and those over 0.1 eV had the right sign in 96% of pairs. Ten phonon energies were 37% too low, largely as they leave out the ions beyond the cell.", "light": "Missed. All 16 energies were too low, by 0.45 eV on average (17%; DD-r²SCAN's missed by 12% and HISS's by 11%) and by up to 1.3 in ZnO, though changes over 0.2 eV within a host all had the right sign. Ten widths in GaN were within 11% on average, but their order was unreliable.", "cross_sections": "Missed badly. 30 of 44 got a value. The 16 that release under three times their relaxation energy were off by a median factor of 10, and by up to 10⁵. The other 14 were off by a median factor of about 6,000, and by up to 10¹⁰ or more, nearly all too low, as were all 7 at attractive centres.", "barriers": "Missed. The cross-sections' own had a value for only 11, which missed by 0.02 eV on average, or as much as their size. Of the 16 classical barriers on the curves, 8 were under 0.1 eV, and the rest were 0.12 to 2.3 eV. So a high barrier or a small cross-section here doesn't show that the real capture is slow."}, "known_error": "A random sample, of 69 levels of 25 defects, was repeated in HSE06 in a cell about twice as large, at one k-point. In gaps over 2 eV the levels moved by 0.3% of the gap on average, the relaxation energies by 1.5% of their mean and the barriers by 5% of theirs. In narrower gaps those were 1.3%, 7% and 27%, the last mostly in a few cases. Cross-sections typically moved under twofold, but at worst by over 10⁵ (in Ge). By the later, fuller set of those repeats, about one in nine distances between the minima, and one in seven Huang–Rhys factors, moved by 10% or more. Searching 26 crossings in all coordinates changed their barriers by about 20% of their mean, and lowered 5 by over 0.1 eV. In a small cell, VASP's HSE06 repeated 172 sums of the two relaxation energies to 0.3% of their mean in the wider gaps, and to 0.5% in the narrower. In one more it ended in another electronic state, and was 55% higher. A barrier that rests on an extended curve is rough. Searching 47 defects again, with three times the random moves, found a state that was over 0.1 eV lower at 5 of their 154 stable charges (3%), all in oxides.", "definitions": "Q is the mass-weighted distance along the straight line from the higher charge's minimum (x = 0) to the lower's (x = 1). A charge's relaxation energy is its energy at the other's structure above its own minimum. Its phonon energy is from the cell's curvature along Q about that minimum, and its Huang–Rhys factor counts the phonons in its relaxation. A barrier on the curves is the least classical energy at which the two states meet, with the carrier at its band's edge. Tunnelling or a crossing off the line can make a real activation energy far lower, and a repulsive centre's field adds to it. Marcus's is (released − λ)²/4λ, for the mean relaxation energy λ, where the two are within twofold. A capture is inverted if it releases more than the final charge's relaxation energy. Light's energies are vertical ones, between the level and that band's edge. They're given where they lie in the gap and both charges keep the carrier on the defect, and don't show that it glows. A width is at half height, for a Gaussian. It takes one vibration along the line for all those in the cell, and so is narrower than they would give wherever soft and stiff ones both take part. A cross-section is for direct capture by many phonons alone, into one final structure, and is the coefficient over √(3kT/m), with the density-of-states mass. It leaves out capture through excited or hydrogen-like states, other vibrations, Auger capture and light, so a real one can be far larger. The carrier is taken to be in its band, though many oxides trap holes by themselves. A host's atom between the sites, with an empty site beside it, has sometimes just swung aside by about 1 Å, with its bonds whole. A small v is a vacancy.", "band_gap_eV": {"HSE06": 1.14, "DD-r²SCAN": 1.15, "HISS": 1.42, "r²SCAN": 0.77}, "level_above_valence_band_eV": {"HSE06": 0.65, "DD-r²SCAN": 0.58, "HISS": 0.85, "r²SCAN": 0.38}, "distance_between_the_minima_u½Å": {"HSE06": 0.64, "DD-r²SCAN": 0.62, "HISS": 0.61, "r²SCAN": 0.61}, "longest_move_of_an_atom_Å": {"HSE06": 0.03, "DD-r²SCAN": 0.02, "HISS": 0.03, "r²SCAN": 0.02}, "states": [{"charge": 0, "net_spin_μB": 1, "structure_in_HSE06": "One Nb lies on a 4-fold site of Si, with 4 Si at 2.52 Å.", "relaxation_energy_eV": {"HSE06": 0.03, "DD-r²SCAN": 0.03, "HISS": 0.03, "r²SCAN": 0.03}, "phonon_energy_meV": {"HSE06": 26, "DD-r²SCAN": 26, "HISS": 28, "r²SCAN": 26}, "Huang_Rhys_factor": {"HSE06": 1.3, "DD-r²SCAN": 1.2, "HISS": 1.2, "r²SCAN": 1.1}}, {"charge": -1, "net_spin_μB": 2, "structure_in_HSE06": "One Nb lies on a 4-fold site of Si, with 4 Si at 2.50 Å.", "relaxation_energy_eV": {"HSE06": 0.03, "DD-r²SCAN": 0.03, "HISS": 0.03, "r²SCAN": 0.03}, "phonon_energy_meV": {"HSE06": 26, "DD-r²SCAN": 27, "HISS": 28, "r²SCAN": 26}, "Huang_Rhys_factor": {"HSE06": 1.3, "DD-r²SCAN": 1.2, "HISS": 1.2, "r²SCAN": 1.1}}], "electron_capture": {"reaction": "Nb_Si(0) + e⁻ → Nb_Si(-1)", "centre": "neutral", "energy_released_eV": {"HSE06": 0.49, "DD-r²SCAN": 0.57, "HISS": 0.57, "r²SCAN": 0.39}, "barrier_on_the_curves_eV": {"HSE06": 1.56, "DD-r²SCAN": 2.2, "HISS": 2.05, "r²SCAN": 1.07}, "Marcus's_barrier_eV": {"HSE06": 1.6, "DD-r²SCAN": 2.25, "HISS": 2.09, "r²SCAN": 1.1}, "emitted_light_eV": {"HSE06": 0.46, "DD-r²SCAN": 0.53, "HISS": 0.53, "r²SCAN": 0.36}, "its_width_at_0_K_eV": {"HSE06": 0.07, "DD-r²SCAN": 0.07, "HISS": 0.07, "r²SCAN": 0.07}, "absorbed_light_that_frees_the_carrier_eV": {"HSE06": 0.53, "DD-r²SCAN": 0.6, "HISS": 0.6, "r²SCAN": 0.42}, "doubts_on_the_cross_section": "In HSE06 the capture releases over three times its relaxation energy, where one vibration gives far too little, and other routes usually take over.", "direct_multiphonon_cross_section_at_300_K_cm²": {"HSE06": "under 1e-24", "DD-r²SCAN": "under 1e-24", "HISS": "under 1e-24", "r²SCAN": 5.9e-23}, "in_HSE06": {"coupling_eV_per_u½Å": 0.0069, "coupling_taken_at": "Nb_Si(-1)", "Sommerfeld_factor_at_300_K": 1.0}}, "hole_capture": {"reaction": "Nb_Si(-1) + h⁺ → Nb_Si(0)", "centre": "attractive", "energy_released_eV": {"HSE06": 0.65, "DD-r²SCAN": 0.58, "HISS": 0.85, "r²SCAN": 0.38}, "barrier_rests_on_an_extended_curve_in": "HSE06, DD-r²SCAN, HISS and r²SCAN", "barrier_on_the_curves_eV": {"HSE06": "over 2.5", "DD-r²SCAN": "over 2.5", "HISS": "over 2.5", "r²SCAN": 1.23}, "Marcus's_barrier_eV": {"HSE06": "over 2.5", "DD-r²SCAN": 2.37, "HISS": "over 2.5", "r²SCAN": 1.07}, "emitted_light_eV": {"HSE06": 0.61, "DD-r²SCAN": 0.55, "HISS": 0.82, "r²SCAN": 0.35}, "its_width_at_0_K_eV": {"HSE06": 0.07, "DD-r²SCAN": 0.07, "HISS": 0.07, "r²SCAN": 0.06}, "absorbed_light_that_frees_the_carrier_eV": {"HSE06": 0.68, "DD-r²SCAN": 0.61, "HISS": 0.88, "r²SCAN": 0.41}, "doubts_on_the_cross_section": "In HSE06 the capture releases over three times its relaxation energy, where one vibration gives far too little, and other routes usually take over. The coupling along the line is very weak, as it is where symmetry forbids it, so other vibrations, or a band just past the edge, may carry the capture. An attractive centre often captures much faster through its hydrogen-like states.", "direct_multiphonon_cross_section_at_300_K_cm²": {"HSE06": "under 1e-24", "DD-r²SCAN": "under 1e-24", "HISS": "under 1e-24", "r²SCAN": "under 1e-24"}, "in_HSE06": {"coupling_eV_per_u½Å": 0.0, "coupling_taken_at": "Nb_Si(0)", "Sommerfeld_factor_at_300_K": 6.9}}, "agreement_between_methods": {"the_level_lies": {"in the gap's upper half": "HSE06, DD-r²SCAN and HISS", "in the gap's lower half": "r²SCAN"}, "the_lower_barrier_on_the_curves_is": {"the electron's": "HSE06, DD-r²SCAN, HISS and r²SCAN"}, "the_electron's_capture_is": {"inverted": "HSE06, DD-r²SCAN, HISS and r²SCAN"}, "the_hole's_capture_is": {"inverted": "HSE06, DD-r²SCAN, HISS and r²SCAN"}, "range_of_λ_among_the_hybrids_as_percent_of_its_mean": 7}, "atoms_in_HSE06": {"orbital_that_takes_the_carrier": "By Löwdin's projections at x = 0.5 and one k-point, which can make like atoms differ, it has 74% on Nb1 (mostly d), and 2% on the half of the atoms that is furthest from the defect.", "bonds_and_near_distances_that_change_most_Å_from_0_to_-1": ["Si2–Nb1 2.515 → 2.501", "Si3–Nb1 2.515 → 2.501", "Si1–Nb1 2.515 → 2.501", "Si4–Nb1 2.515 → 2.501", "Si5–Si2 2.351 → 2.339", "Si7–Si4 2.351 → 2.339"], "columns": "atom | place at x = 0, in Å from the defect's middle | move to x = 1, in Å | moments at x = 0 and 1, in μB", "nearest_atoms": ["Nb1 | 0.00 0.00 0.00 | 0.00 0.00 0.00 | 0.78 1.41", "Si1 | 1.45 -1.47 -1.45 | 0.00 0.02 0.00 | 0.02 0.06", "Si2 | 1.44 1.47 1.45 | 0.00 -0.02 0.00 | 0.02 0.06", "Si3 | -1.45 -1.47 1.45 | 0.00 0.02 0.00 | 0.02 0.06", "Si4 | -1.44 1.47 -1.45 | 0.00 -0.02 0.00 | 0.02 0.06", "Si5 | 2.74 -0.01 2.74 | 0.01 0.02 0.01 | 0.00 0.02", "Si6 | 2.74 0.01 -2.74 | 0.01 -0.02 -0.01 | 0.00 0.02", "Si7 | -2.74 -0.01 -2.74 | -0.01 0.02 -0.01 | 0.00 0.02", "Si8 | -2.74 0.01 2.74 | -0.01 -0.02 0.01 | 0.00 0.02"]}, "curves_in_HSE06": {"columns": "x | Q in u½Å | the cell's energy in eV above its own minimum, of Nb_Si(0) | of Nb_Si(-1). Brackets mark a point that the curve leaves out, as one charge's electrons are changing their state there or before it, and a dash one that wasn't obtained.", "points": ["-9.03 | -5.78 | 2.591 | 3.207", "-6.59 | -4.22 | 1.395 | 1.863", "-4.29 | -2.75 | 0.598 | 0.918", "-2.07 | -1.32 | 0.139 | 0.311", "0.00 | 0.00 | 0.000 | 0.033", "0.50 | 0.32 | 0.008 | 0.008", "1.00 | 0.64 | 0.033 | 0.000", "3.05 | 1.95 | 0.305 | 0.141", "5.23 | 3.35 | (0.811) | 0.601", "7.46 | 4.77 | – | 1.400", "9.80 | 6.27 | – | 2.599"]}, "host_crystal": {"primitive_cell_Å": ["0.0000 2.7221 -2.7221", "-2.7221 -2.7221 0.0000", "0.0000 2.7221 2.7221"], "supercell_matrix": [[-3, -6, -3], [-3, 0, 3], [-3, 0, -3]], "nearest_image_Å": 16.3, "means_over_directions_in_HSE06": {"optical_permittivity": 11.22, "static_permittivity": 11.2}, "masses_of_one_band_and_valley_in_HSE06": {"electron": {"density_of_states": 0.32, "harmonic_mean": 0.26}, "hole": {"density_of_states": 0.57, "harmonic_mean": 0.22}}}, "run_times": ["HSE06 relaxation and search for lower electronic states in our DFT code (216 atoms): 55 s on one H100.", "HSE06 relaxation and search for lower electronic states in our DFT code, 2 runs (216 atoms): 38 to 55 s each on one H200.", "HSE06 in our DFT code: both charges' relaxations, the points of both curves, and the searches for lower electronic states (216 atoms): 352 s on one H200.", "HSE06 relaxation of the perfect supercell, and band edges in the primitive cell, in our DFT code (216 atoms): 23 s on one H200.", "HSE06 electron–phonon couplings with the band edges in our DFT code (216 atoms): 306 s on one H200.", "DD-r²SCAN in our DFT code: both charges' relaxations, the points of both curves, and the searches for lower electronic states (216 atoms): 477 s on one H200.", "DD-r²SCAN relaxation of the perfect supercell, and band edges in the primitive cell, in our DFT code (216 atoms): 18 s on one H200.", "HISS in our DFT code: both charges' relaxations, the points of both curves, and the searches for lower electronic states (216 atoms): 390 s on one H200.", "HISS relaxation of the perfect supercell, and band edges in the primitive cell, in our DFT code (216 atoms): 29 s on one H100.", "r²SCAN in our DFT code: both charges' relaxations, the points of both curves, and the searches for lower electronic states (216 atoms): 2,749 s on 32 vCPUs (AMD EPYC).", "r²SCAN relaxation of the perfect supercell, and band edges in the primitive cell, in our DFT code (216 atoms): 31 s on 32 vCPUs (AMD EPYC)."]}